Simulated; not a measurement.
{"formula": "Sc4Ga2S", "space_group": "C2/m", "property": "orbital make-up of the electronic states", "method": {"name": "r²SCAN, with Löwdin's projections of the states", "program": "our DFT code", "known_error": "In our tests on 61 crystals, our DFT code and VASP agreed within 0.05 eV on a centre and 1 point on a share nine times in ten, but another choice of orbitals often changes a share by 10 to 60% of itself, and typically moves a centre by 0.1 eV, or by 0.3 for an early metal's d and 0.7 for a metal's p."}, "notes": ["Our DFT code projects the states on free atoms' orbitals, made orthogonal by Löwdin's method, and our own script averages over energy, so counts and shares are approximate.", "A shell's centre is the mean energy of the middle 80% of its filled states, over all its element's atoms, and its marks are the means around their 10% and 90% points. Its count includes its share of the bonds, so a formally empty shell has one too.", "Energies are from the Fermi level, and states are counted down to −17 eV. A shell may have gaps between its marks, so its centre is a mean and needn't be a level. Weight in a distant band can pull a mark far out, and the centre too.", "Densities of states are of both spins, and are converged to about 5%, except beside narrow peaks and in dips. Those at the Fermi level are averaged over about 0.1 eV, so beside a steep edge they take in its tail.", "The rest of the states lies in shells that aren't named, such as most elements' outer s, or in no orbital, as between the atoms. Most metals' empty p shells aren't projected on, so their neighbours' counts and shares take in part of that weight.", "The d shell of Sc is wide enough to take in part of the neighbours' states, so its weight in the filled states and at the Fermi level can be too high."], "structure": {"cell": {"a": 11.057, "b": 3.834, "c": 7.894, "beta": 123.67}, "sites": [["Sc", "4i", 0.0911, 0, 0.3725], ["Sc", "4i", 0.3268, 0, 0.9195], ["Ga", "4i", 0.3743, 0, 0.3349], ["S", "2a", 0, 0, 0]], "relaxed_in": "r²SCAN", "starting_structure": "a calculated one from the Alexandria database"}, "values": {"filled_shells": {"Sc 3d": {"electrons_per_atom": 1.9, "centre_eV": -1.72, "lower_mark_eV": -6.0, "upper_mark_eV": -0.2}, "Ga 4s": {"electrons_per_atom": 1.2, "centre_eV": -6.42, "lower_mark_eV": -8.2, "upper_mark_eV": -3.9}, "Ga 4p": {"electrons_per_atom": 2.7, "centre_eV": -1.99, "lower_mark_eV": -5.4, "upper_mark_eV": -0.7}, "S 3p": {"electrons_per_atom": 4.6, "centre_eV": -5.35, "lower_mark_eV": -6.2, "upper_mark_eV": -3.9}}, "states_at_the_fermi_level_per_eV_per_atom": 0.74, "mean_states_per_eV_per_atom_in_ranges_from_the_fermi_level": {"−1.5 to 0 eV": 0.7, "−0.3 to 0 eV": 0.74, "0 to 0.3 eV": 0.65, "0 to 1.5 eV": 0.68}, "shares_at_the_fermi_level_percent": {"Sc 3d": 80, "Ga 4p": 10, "S 3p": 1, "the rest": 8}, "states_at_the_fermi_level_per_eV_per_atom_of_its_element": {"Sc 3d": 1.04, "Ga 4s": 0.012, "Ga 4p": 0.27, "S 3p": 0.036}}, "ground_state": {"method": "r²SCAN", "program": "our DFT code", "energy_above_hull_meV_per_atom": 58, "magnetic_order": "none"}, "notes_on_the_results": {"notes": ["Within 1.5 eV of the Fermi level the density of states, per eV and atom and averaged over about 0.1 eV, is highest (0.88) at +0.45 eV. It stays above half of that from −2.08 to +1.08 eV, which reaches beyond those 1.5 eV. Within 1.5 eV of the Fermi level it is lowest (0.40) at +1.15 eV."]}, "run_times": {"this_property": ["Our DFT code, r²SCAN single point with density of states (7 atoms, 10×10×10 k-mesh, 19×19×19 k-mesh for the density of states): 58 s on 16 vCPUs (AMD EPYC)."]}}